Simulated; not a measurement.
{"material": "WGe₂ on InAlP₂(001)", "family": "semiconductors under one contact", "design": {"semiconductor": "InAlP2", "face": "(001)", "contact": "WGe2"}, "name": "WGe₂ on InAlP₂(001)", "semiconductor": "InAlP2", "semiconductor_face": "(001)", "contact": "WGe2", "contact_structure": "MoSi₂ type", "contact_space_group": "I4/mmm", "spin": "none, so any magnetic order is left out", "terminating_element": null, "segregated_element": null, "method": "Periodic cells of alternating semiconductor and contact, each with two interfaces and its own orientation of the contact, which takes the strain. The learned potential PET-MAD chose each cell's endings and arrangement. Our DFT code then relaxed all but the semiconductor's middle in r²SCAN (PAW, 480 eV). A barrier joins r²SCAN's Fermi level to the bulk's HSE06 band edges through the electrostatic potential in that middle, with spin–orbit coupling in the valence edge. It and the interface energy are means of the cell's two interfaces. The interface energy is against the bulk semiconductor and the strained contact, whose strain energy is the learned potential's, at the chemical potentials given, which are in the middle of any range that is left free, and against the pure element for any added atoms. That with no reservoir has each cell at the potentials that favour it least, of those that the two crystals allow with the difference between the two mixed elements held as given. A relaxation has settled once its forces are under 0.12 eV/Å and the next step promises under 0.03 eV, or once they are under 0.35 eV/Å and two steps have gained under 0.03 eV.", "check_against_measurements": {"summary": "The calculated electron barriers were compared with 84 published values, for cleanly laid metals and a few silicides on 16 semiconductors, and their difference between two semiconductors under one contact was 0.42 eV off (root mean square), or 0.38 eV without two partly finished cases. Diamond, SiC, GaN and ZnO were then set aside, as their barriers had been 0.6 to 1.2 eV off in separate checks of changing the contact, and on the other eleven it was 0.30 eV off, against 0.58 eV for predicting none, with barriers that were 0.16 eV too low on average, and nearly 0.4 eV on ZnS, ZnTe and CdTe. The difference between two contacts on one III–V crystal was worse than predicting none, and so was that between two nitrides or other such compounds on Si or Ge. On Ge, counting a later comparison, six of the seven contacts that were calculated under 0.35 eV measure 0.49 to 0.60. The ordered alloys, InAs, GaSb, AlSb, AlP, BP, BAs, BeTe, CdSe, the polar faces of CdS, compound contacts on any of these but Si and Ge, hole barriers, interface energies and the effect of changing the face are unchecked.", "properties": {"electron barrier": {"bar": "missed, with an error in a change of 0.42 eV, against a bar of 0.40 and 1.50 for predicting no change, once two partly finished cases are counted", "least_change_taken_as_resolved": "0.45 eV"}}, "failed": {"a barrier's change between two contacts on one III–V crystal": "an error in a change of 0.22 eV, against a bar of 0.40 and 0.17 for predicting no change", "a barrier's change between two nitrides or other such compounds on Si or Ge": "an error in a change of 0.36 eV, against a bar of 0.40 and 0.26 for predicting no change"}}, "notes": ["every interface is clean and at 0 K; the search lets the outer 3 to 4 Å of each crystal mix, which for a reactive metal can take up most or all of the contact, as that may be only 11 Å thick", "the search is short and can miss the lowest arrangement, and the barriers have no image lowering or band bending", "the k-mesh is shifted to leave out the zone's centre, so states at a band's very edge aren't sampled; a negative barrier means that the Fermi level lies in the band, and its size is rough", "VASP supplied the band edges' small steps from the k-mesh to the true extrema, and the spin–orbit shift", "the two mixed elements' chemical potentials differ as the energies of formation of InP and AlP do, or as nearly as the contact allows", "InAlP₂ is an ordered crystal, which stands for the alloy with equal parts"], "caution": "Some of these results are doubtful; see the notes after them.", "electron_barrier_eV": 1.15, "hole_barrier_eV": 1.09, "hse06_band_gap_eV": 2.23, "interface_energy_J_per_m2": 1.27, "interface_energy_with_no_reservoir_J_per_m2": 1.29, "values_are": "means over the cells", "cells_without_a_result": 0, "barrier_standard_error_eV": 0.1, "barrier_standard_error_is": "from the 0.14 eV by which such a contact's cells usually scatter", "chemical_potentials_against_the_elements_eV": {"In": -0.36, "Al": -1.1, "P": -0.36, "W": 0.13, "Ge": 0.13}, "cells": [{"contact_face": "(110)", "contact_strains_percent": [2.1, -1.6], "area_angstrom2": 96.6, "formula": "Al24Ge60In24P48W30", "electron_barrier_eV": 1.18, "hole_barrier_eV": 1.05, "interface_energy_J_per_m2": 1.25, "k_mesh": [4, 2, 1], "largest_force_eV_per_angstrom": 0.078, "relaxation_settled": true, "thickest_mixed_layer_angstrom": 0.0, "contact_atoms": 90, "contact_atoms_over_3.6_angstrom_from_the_semiconductors": 60, "structure_from_the_learned_potential": {"lattice_angstrom": [[-8.024, 0.0, 0.0], [-4.012, -12.035, 0.0], [1.707, 0.832, 37.775]], "species": ["Ge", "Ge", "Ge", "Ge", "Ge", "Ge", "Ge", "Ge", "Ge", "Ge", "W", "W", "W", "W", "W", "W", "W", "W", "W", "Ge", "Ge", "W", "Ge", "Ge", "Ge", "Ge", "Ge", "Ge", "Ge", "Ge", "In", "In", "In", "In", "In", "In", "P", "P", "P", "P", "P", "P", "Al", "Al", "Al", "Al", "Al", "Al", "P", "P", "P", "P", "P", "P", "In", "In", "In", "In", "In", "In", "P", "P", "P", "P", "P", "P", "Al", "Al", "Al", "Al", "Al", "Al", "P", "P", "P", "P", "P", "P", "In", "In", "In", "In", "In", "In", "P", "P", "P", "P", "P", "P", "Al", "Al", "Al", "Al", "Al", "Al", "P", "P", "P", "P", "P", "P", "In", "In", "In", "In", "In", "In", "P", "P", "P", "P", "P", "P", "Al", "Al", "Al", "Al", "Al", "Al", "P", "P", "P", "P", "P", "P", "Ge", "Ge", "W", "Ge", "Ge", "Ge", "Ge", "Ge", "Ge", "Ge", "W", "Ge", "W", "W", "W", "W", "W", "W", "W", "W", "Ge", "Ge", "Ge", "Ge", "Ge", "Ge", "Ge", "Ge", "Ge", "Ge", "Ge", "Ge", "Ge", "Ge", "Ge", "Ge", "Ge", "Ge", "Ge", "Ge", "W", "W", "W", "W", "W", "Ge", "Ge", "Ge", "Ge", "Ge", "Ge", "Ge", "Ge", "Ge", "Ge", "W", "W", "W", "W", "W"], "cartesian_positions_angstrom": [[-1.336, -0.407, -14.735], [-2.653, -7.617, -14.733], [-5.347, -7.643, -14.73], [-6.666, -0.382, -14.732], [-9.351, -5.22, -14.707], [-2.661, -2.804, -14.707], [-6.672, -10.019, -14.702], [-9.353, -10.042, -14.701], [-5.348, -2.835, -14.659], [-6.665, -5.188, -14.657], [-4.008, -0.4, -14.768], [-8.007, -7.62, -14.767], [-4.001, -10.029, -14.768], [-4.019, -5.206, -14.735], [-7.997, -2.815, -14.734], [-1.999, -1.596, -12.538], [-10.019, -6.427, -12.536], [-6.01, -8.831, -12.501], [-10.02, -11.229, -12.5], [-4.62, -6.451, -12.374], [-7.398, -1.578, -12.37], [-6.01, -4.008, -12.334], [-4.616, -1.533, -12.345], [-4.655, -11.212, -12.35], [-7.4, -6.499, -12.336], [-3.351, -8.853, -12.337], [-8.66, -8.786, -12.316], [-7.367, -11.28, -12.306], [-8.67, -3.978, -12.295], [-3.345, -4.054, -12.283], [-6.027, -2.473, -9.864], [-6.006, -9.526, -9.865], [-10.049, -10.534, -9.863], [-6.002, -5.525, -9.864], [-1.992, -1.84, -9.861], [-10.043, -6.185, -9.86], [-8.026, -10.024, -8.336], [-4.013, -2.014, -8.309], [-8.017, -5.998, -8.312], [-4.012, -10.023, -8.307], [-8.014, -1.996, -8.287], [-4.018, -6.015, -8.287], [-8.024, -8.024, -7.011], [-8.017, -12.02, -7.01], [-4.006, -8.03, -6.986], [-4.013, -12.016, -6.986], [-3.994, -4.006, -6.977], [-8.036, -4.006, -6.978], [-10.022, -8.014, -5.701], [-2.002, -4.012, -5.682], [-6.02, -8.03, -5.703], [-6.014, -4.012, -5.7], [-10.021, -12.029, -5.704], [-6.019, -12.044, -5.7], [-10.03, -10.03, -4.14], [-2.006, -6.018, -4.14], [-6.018, -10.03, -4.14], [-6.018, -6.018, -4.14], [-6.018, -2.006, -4.14], [-2.006, -2.006, -4.14], [-8.024, -10.03, -2.588], [-8.024, -6.018, -2.588], [-4.012, -10.03, -2.588], [-4.012, -6.018, -2.588], [-4.012, -2.006, -2.588], [-8.024, -2.006, -2.588], [-8.024, -8.024, -1.294], [-8.024, -4.012, -1.294], [-4.012, -8.024, -1.294], [-4.012, -4.012, -1.294], [-8.024, -12.035, -1.294], [0.0, 0.0, -1.294], [-10.03, -8.024, 0.0], [-2.006, -4.012, 0.0], [-6.018, -8.024, 0.0], [-6.018, -4.012, 0.0], [-10.03, -12.035, 0.0], [-6.018, -12.035, 0.0], [-10.03, -10.03, 1.552], [-2.006, -6.018, 1.552], [-6.018, -10.03, 1.552], [-6.018, -6.018, 1.552], [-6.018, -2.006, 1.552], [-2.006, -2.006, 1.552], [-8.024, -10.03, 3.104], [-8.024, -6.018, 3.104], [-4.012, -10.03, 3.104], [-4.012, -6.018, 3.104], [-4.012, -2.006, 3.104], [-8.024, -2.006, 3.104], [-8.024, -8.024, 4.398], [-8.024, -4.012, 4.398], [-4.012, -8.024, 4.398], [-4.012, -4.012, 4.398], [-8.024, -12.035, 4.398], [0.0, 0.0, 4.398], [-10.025, -8.009, 5.74], [-2.0, -4.082, 5.655], [-6.016, -8.058, 5.733], [-6.026, -4.049, 5.682], [-10.037, -12.0, 5.691], [-6.012, -11.983, 5.656], [-2.043, -2.016, 7.066], [-6.089, -2.009, 7.176], [-6.03, -6.037, 7.283], [-10.022, -10.019, 7.311], [-5.975, -10.061, 7.338], [-9.992, -6.001, 7.338], [-4.013, -2.017, 8.594], [-8.142, -2.024, 8.65], [-4.024, -5.936, 8.846], [-8.006, -10.13, 8.879], [-3.969, -10.028, 8.949], [-7.976, -6.032, 8.944], [-4.05, -3.851, 10.07], [-4.002, -0.198, 10.091], [-0.079, -0.136, 10.107], [-8.137, -3.905, 10.12], [-3.892, -7.906, 10.208], [-7.894, -8.139, 10.218], [-6.075, -0.919, 11.276], [-6.1, -3.112, 11.296], [-2.124, -4.044, 11.385], [-6.066, -12.068, 11.412], [-9.906, -8.253, 11.476], [-5.875, -7.747, 11.521], [-4.957, -9.305, 13.209], [-9.012, -6.73, 13.2], [-6.278, -1.958, 13.6], [-0.891, -1.972, 13.58], [-3.633, -1.999, 13.63], [-8.916, -11.496, 13.596], [-7.655, -4.511, 13.72], [-4.918, -4.436, 13.654], [-3.648, -6.843, 13.774], [-7.638, -9.221, 13.747], [-10.318, -9.204, 13.748], [-11.62, -11.601, 13.749], [-2.275, -4.355, 13.739], [-6.285, -11.624, 13.746], [-6.328, -6.776, 13.762], [-4.299, -7.987, 16.074], [-4.313, -3.173, 16.043], [-8.294, -0.767, 16.057], [-8.315, -10.396, 16.073], [-8.309, -5.549, 16.107], [-5.632, -0.784, 15.972], [-9.634, -7.984, 15.94], [-6.964, -7.936, 15.997], [-6.963, -3.139, 15.998], [-1.633, -3.178, 16.0], [-2.945, -0.739, 16.008], [-5.637, -10.381, 15.99], [-10.984, -10.351, 16.043], [-5.641, -5.596, 16.036], [-2.929, -5.564, 16.03], [-8.968, -11.574, 18.368], [-4.96, -9.163, 18.369], [-8.97, -6.761, 18.37], [-4.955, -4.343, 18.375], [-0.943, -1.943, 18.366], [-7.657, -9.224, 18.36], [-3.642, -6.828, 18.358], [-7.657, -4.41, 18.362], [-3.645, -2.008, 18.364], [-11.668, -11.64, 18.362], [-6.307, -6.788, 18.384], [-2.306, -4.369, 18.378], [-6.305, -1.97, 18.369], [-6.304, -11.605, 18.37], [-10.317, -9.193, 18.371], [-2.951, -0.744, 20.713], [-10.974, -10.364, 20.699], [-6.96, -7.961, 20.708], [-2.952, -5.546, 20.713], [-6.959, -3.145, 20.714], [-5.652, -10.433, 20.707], [-9.66, -8.025, 20.705], [-5.648, -5.612, 20.719], [-1.641, -3.209, 20.719], [-5.649, -0.81, 20.714], [-4.3, -7.994, 20.705], [-8.317, -5.576, 20.709], [-4.303, -3.175, 20.719], [-8.311, -0.776, 20.711], [-8.314, -10.396, 20.703]]}, "structure_relaxed_in_r2scan": {"lattice_angstrom": [[-8.024, 0.0, 0.0], [-4.012, -12.035, 0.0], [1.69, 0.833, 37.778]], "species": ["Ge", "Ge", "Ge", "Ge", "Ge", "Ge", "Ge", "Ge", "Ge", "Ge", "W", "W", "W", "W", "W", "W", "W", "W", "W", "Ge", "Ge", "W", "Ge", "Ge", "Ge", "Ge", "Ge", "Ge", "Ge", "Ge", "In", "In", "In", "In", "In", "In", "P", "P", "P", "P", "P", "P", "Al", "Al", "Al", "Al", "Al", "Al", "P", "P", "P", "P", "P", "P", "In", "In", "In", "In", "In", "In", "P", "P", "P", "P", "P", "P", "Al", "Al", "Al", "Al", "Al", "Al", "P", "P", "P", "P", "P", "P", "In", "In", "In", "In", "In", "In", "P", "P", "P", "P", "P", "P", "Al", "Al", "Al", "Al", "Al", "Al", "P", "P", "P", "P", "P", "P", "In", "In", "In", "In", "In", "In", "P", "P", "P", "P", "P", "P", "Al", "Al", "Al", "Al", "Al", "Al", "P", "P", "P", "P", "P", "P", "Ge", "Ge", "W", "Ge", "Ge", "Ge", "Ge", "Ge", "Ge", "Ge", "W", "Ge", "W", "W", "W", "W", "W", "W", "W", "W", "Ge", "Ge", "Ge", "Ge", "Ge", "Ge", "Ge", "Ge", "Ge", "Ge", "Ge", "Ge", "Ge", "Ge", "Ge", "Ge", "Ge", "Ge", "Ge", "Ge", "W", "W", "W", "W", "W", "Ge", "Ge", "Ge", "Ge", "Ge", "Ge", "Ge", "Ge", "Ge", "Ge", "W", "W", "W", "W", "W"], "cartesian_positions_angstrom": [[-1.328, -0.399, -14.733], [-2.665, -7.623, -14.734], [-5.344, -7.633, -14.719], [-6.677, -0.389, -14.724], [-9.348, -5.208, -14.708], [-2.67, -2.813, -14.715], [-6.68, -10.026, -14.679], [-9.354, -10.032, -14.68], [-5.346, -2.828, -14.646], [-6.671, -5.194, -14.646], [-4.014, -0.395, -14.801], [-8.005, -7.626, -14.798], [-4.006, -10.03, -14.796], [-4.017, -5.204, -14.782], [-7.998, -2.819, -14.785], [-2.007, -1.589, -12.564], [-10.017, -6.433, -12.562], [-6.011, -8.805, -12.49], [-10.026, -11.252, -12.495], [-4.594, -6.428, -12.344], [-7.427, -1.589, -12.342], [-6.012, -4.01, -12.334], [-4.607, -1.516, -12.308], [-4.645, -11.198, -12.294], [-7.414, -6.503, -12.31], [-3.368, -8.857, -12.294], [-8.655, -8.763, -12.27], [-7.378, -11.29, -12.274], [-8.67, -3.955, -12.256], [-3.352, -4.061, -12.252], [-6.03, -2.441, -9.891], [-5.994, -9.499, -9.853], [-10.052, -10.558, -9.856], [-6.002, -5.587, -9.891], [-1.994, -1.813, -9.875], [-10.038, -6.208, -9.873], [-8.023, -10.029, -8.334], [-4.024, -2.01, -8.314], [-8.008, -6.012, -8.312], [-4.01, -10.03, -8.294], [-8.008, -1.999, -8.296], [-4.025, -6.025, -8.296], [-8.028, -8.032, -7.006], [-8.018, -12.026, -7.007], [-4.006, -8.032, -6.984], [-4.015, -12.027, -6.984], [-3.998, -4.011, -6.992], [-8.035, -4.012, -6.991], [-10.024, -8.016, -5.692], [-2.005, -4.012, -5.686], [-6.022, -8.029, -5.696], [-6.016, -4.012, -5.697], [-10.024, -12.03, -5.696], [-6.022, -12.043, -5.692], [-10.03, -10.03, -4.14], [-2.006, -6.018, -4.14], [-6.018, -10.03, -4.14], [-6.018, -6.018, -4.14], [-6.018, -2.006, -4.14], [-2.006, -2.006, -4.14], [-8.024, -10.03, -2.588], [-8.024, -6.018, -2.588], [-4.012, -10.03, -2.588], [-4.012, -6.018, -2.588], [-4.012, -2.006, -2.588], [-8.024, -2.006, -2.588], [-8.024, -8.024, -1.294], [-8.024, -4.012, -1.294], [-4.012, -8.024, -1.294], [-4.012, -4.012, -1.294], [-8.024, -12.035, -1.294], [0.0, 0.0, -1.294], [-10.03, -8.024, 0.0], [-2.006, -4.012, 0.0], [-6.018, -8.024, 0.0], [-6.018, -4.012, 0.0], [-10.03, -12.035, 0.0], [-6.018, -12.035, 0.0], [-10.03, -10.03, 1.552], [-2.006, -6.018, 1.552], [-6.018, -10.03, 1.552], [-6.018, -6.018, 1.552], [-6.018, -2.006, 1.552], [-2.006, -2.006, 1.552], [-8.024, -10.03, 3.104], [-8.024, -6.018, 3.104], [-4.012, -10.03, 3.104], [-4.012, -6.018, 3.104], [-4.012, -2.006, 3.104], [-8.024, -2.006, 3.104], [-8.024, -8.024, 4.398], [-8.024, -4.012, 4.398], [-4.012, -8.024, 4.398], [-4.012, -4.012, 4.398], [-8.024, -12.035, 4.398], [0.0, 0.0, 4.398], [-10.022, -8.015, 5.758], [-1.999, -4.076, 5.666], [-6.013, -8.031, 5.755], [-6.024, -4.057, 5.686], [-10.034, -11.982, 5.688], [-6.011, -11.978, 5.664], [-2.03, -2.01, 7.075], [-6.073, -2.002, 7.137], [-6.008, -6.013, 7.324], [-10.006, -10.028, 7.334], [-5.958, -10.052, 7.328], [-9.97, -6.0, 7.341], [-4.023, -1.996, 8.584], [-8.1, -2.015, 8.63], [-3.98, -5.899, 8.883], [-7.971, -10.138, 8.894], [-3.968, -10.015, 8.955], [-7.974, -6.031, 8.972], [-4.009, -3.801, 10.082], [-3.974, -0.199, 10.101], [-0.056, -0.134, 10.079], [-8.102, -3.88, 10.105], [-3.88, -7.89, 10.196], [-7.888, -8.151, 10.222], [-6.063, -0.898, 11.263], [-6.077, -3.095, 11.291], [-2.06, -3.638, 11.41], [-6.024, -12.387, 11.427], [-9.901, -8.255, 11.455], [-5.861, -7.782, 11.515], [-4.979, -9.416, 13.047], [-9.082, -6.669, 13.051], [-6.309, -1.951, 13.583], [-0.929, -1.977, 13.455], [-3.698, -2.006, 13.689], [-8.933, -11.468, 13.515], [-7.685, -4.522, 13.677], [-4.9, -4.487, 13.584], [-3.743, -6.971, 13.748], [-7.705, -9.194, 13.722], [-10.38, -9.218, 13.746], [-11.655, -11.643, 13.735], [-2.293, -4.34, 13.723], [-6.325, -11.616, 13.731], [-6.381, -6.763, 13.756], [-4.331, -7.974, 16.101], [-4.334, -3.161, 16.019], [-8.315, -0.765, 16.044], [-8.341, -10.391, 16.047], [-8.329, -5.547, 16.074], [-5.65, -0.771, 15.94], [-9.67, -7.982, 15.91], [-6.99, -7.946, 15.968], [-6.984, -3.136, 15.942], [-1.649, -3.168, 15.963], [-2.957, -0.734, 15.983], [-5.664, -10.374, 15.957], [-11.023, -10.358, 16.01], [-5.663, -5.592, 16.008], [-2.965, -5.572, 15.978], [-8.987, -11.573, 18.35], [-4.982, -9.168, 18.375], [-8.987, -6.761, 18.35], [-4.972, -4.344, 18.361], [-0.961, -1.941, 18.354], [-7.679, -9.221, 18.336], [-3.661, -6.817, 18.346], [-7.673, -4.406, 18.326], [-3.666, -2.006, 18.341], [-11.694, -11.636, 18.334], [-6.326, -6.791, 18.377], [-2.321, -4.374, 18.345], [-6.324, -1.973, 18.364], [-6.327, -11.612, 18.36], [-10.334, -9.189, 18.358], [-2.97, -0.748, 20.706], [-10.994, -10.369, 20.688], [-6.979, -7.964, 20.701], [-2.968, -5.554, 20.703], [-6.976, -3.146, 20.693], [-5.677, -10.432, 20.703], [-9.681, -8.027, 20.696], [-5.67, -5.608, 20.718], [-1.659, -3.212, 20.696], [-5.67, -0.805, 20.698], [-4.313, -7.996, 20.678], [-8.333, -5.576, 20.676], [-4.313, -3.179, 20.679], [-8.33, -0.773, 20.684], [-8.339, -10.395, 20.675]]}}, {"contact_face": "(110)", "contact_strains_percent": [2.4, -1.9], "area_angstrom2": 96.6, "formula": "Al24Ge61In24P47W30", "electron_barrier_eV": 1.11, "hole_barrier_eV": 1.12, "interface_energy_J_per_m2": 1.29, "rough_electron_barriers_at_the_semiconductors_upper_and_lower_faces_from_the_field_in_its_middle_eV": [1.05, 1.16], "k_mesh": [4, 2, 1], "largest_force_eV_per_angstrom": 0.09, "relaxation_settled": true, "thickest_mixed_layer_angstrom": 0.3, "contact_atoms": 91, "contact_atoms_over_3.6_angstrom_from_the_semiconductors": 60, "structure_from_the_learned_potential": {"lattice_angstrom": [[-8.024, 0.0, 0.0], [-4.012, -12.035, 0.0], [0.004, -1.682, 37.779]], "species": ["Ge", "Ge", "Ge", "Ge", "Ge", "Ge", "Ge", "Ge", "Ge", "Ge", "W", "W", "W", "W", "W", "W", "W", "W", "W", "W", "Ge", "Ge", "Ge", "Ge", "Ge", "Ge", "Ge", "Ge", "Ge", "Ge", "In", "In", "In", "In", "In", "In", "P", "P", "P", "P", "P", "P", "Al", "Al", "Al", "Al", "Al", "Al", "P", "P", "P", "P", "P", "P", "In", "In", "In", "In", "In", "In", "P", "P", "P", "P", "P", "P", "Al", "Al", "Al", "Al", "Al", "Al", "P", "P", "P", "P", "P", "P", "In", "In", "In", "In", "In", "In", "P", "P", "P", "P", "P", "P", "Al", "Al", "Al", "Al", "Al", "Al", "P", "P", "P", "P", "P", "P", "In", "In", "In", "In", "In", "In", "P", "P", "P", "P", "P", "P", "Al", "Al", "Al", "Al", "Al", "Al", "P", "Ge", "P", "P", "P", "P", "Ge", "Ge", "Ge", "Ge", "Ge", "Ge", "Ge", "Ge", "Ge", "Ge", "W", "W", "W", "W", "W", "W", "W", "W", "W", "W", "Ge", "Ge", "Ge", "Ge", "Ge", "Ge", "Ge", "Ge", "Ge", "Ge", "Ge", "Ge", "Ge", "Ge", "Ge", "Ge", "Ge", "Ge", "Ge", "Ge", "W", "W", "W", "W", "W", "Ge", "Ge", "Ge", "Ge", "Ge", "Ge", "Ge", "Ge", "Ge", "Ge", "W", "W", "W", "W", "W"], "cartesian_positions_angstrom": [[-3.332, -1.606, -14.722], [-3.332, -6.412, -14.721], [-0.67, -1.605, -14.722], [-8.694, -6.411, -14.723], [-7.342, -8.832, -14.704], [-11.354, -11.221, -14.702], [-4.682, -8.832, -14.704], [-8.694, -11.219, -14.702], [-7.33, -4.008, -14.639], [-4.695, -4.008, -14.638], [-6.012, -11.226, -14.752], [-10.024, -8.824, -14.753], [-2.0, -4.007, -14.727], [-6.012, -6.403, -14.713], [-6.012, -1.609, -14.712], [-1.999, -1.593, -12.515], [-10.023, -6.418, -12.515], [-6.01, -8.828, -12.484], [-10.022, -11.219, -12.483], [-6.012, -4.005, -12.334], [-4.665, -1.547, -12.348], [-4.668, -6.471, -12.345], [-7.356, -1.546, -12.346], [-7.358, -6.469, -12.348], [-4.705, -11.244, -12.313], [-8.715, -8.808, -12.314], [-7.318, -11.243, -12.31], [-3.305, -8.806, -12.312], [-8.721, -4.01, -12.279], [-3.301, -4.008, -12.276], [-6.014, -2.474, -9.86], [-6.019, -5.534, -9.861], [-6.021, -9.545, -9.858], [-10.033, -10.504, -9.857], [-10.032, -6.171, -9.846], [-2.007, -1.847, -9.847], [-8.025, -10.022, -8.318], [-4.013, -10.022, -8.317], [-4.023, -6.003, -8.297], [-8.013, -6.005, -8.298], [-4.021, -2.006, -8.295], [-8.011, -2.007, -8.298], [-4.007, -8.024, -6.998], [-8.018, -12.018, -6.998], [-8.024, -8.025, -6.998], [-4.013, -12.02, -6.998], [-3.995, -4.005, -6.976], [-8.037, -4.006, -6.977], [-10.027, -8.014, -5.701], [-2.003, -4.012, -5.68], [-6.015, -8.031, -5.702], [-6.015, -4.012, -5.698], [-10.027, -12.028, -5.703], [-6.015, -12.045, -5.7], [-10.03, -10.03, -4.14], [-2.006, -6.018, -4.14], [-6.018, -10.03, -4.14], [-6.018, -6.018, -4.14], [-6.018, -2.006, -4.14], [-2.006, -2.006, -4.14], [-8.024, -10.03, -2.588], [-8.024, -6.018, -2.588], [-4.012, -10.03, -2.588], [-4.012, -6.018, -2.588], [-4.012, -2.006, -2.588], [-8.024, -2.006, -2.588], [-8.024, -8.024, -1.294], [-8.024, -4.012, -1.294], [-4.012, -8.024, -1.294], [-4.012, -4.012, -1.294], [-8.024, -12.035, -1.294], [0.0, 0.0, -1.294], [-10.03, -8.024, 0.0], [-2.006, -4.012, 0.0], [-6.018, -8.024, 0.0], [-6.018, -4.012, 0.0], [-10.03, -12.035, 0.0], [-6.018, -12.035, 0.0], [-10.03, -10.03, 1.552], [-2.006, -6.018, 1.552], [-6.018, -10.03, 1.552], [-6.018, -6.018, 1.552], [-6.018, -2.006, 1.552], [-2.006, -2.006, 1.552], [-8.024, -10.03, 3.104], [-8.024, -6.018, 3.104], [-4.012, -10.03, 3.104], [-4.012, -6.018, 3.104], [-4.012, -2.006, 3.104], [-8.024, -2.006, 3.104], [-8.024, -8.024, 4.398], [-8.024, -4.012, 4.398], [-4.012, -8.024, 4.398], [-4.012, -4.012, 4.398], [-8.024, -12.035, 4.398], [0.0, 0.0, 4.398], [-10.029, -8.02, 5.683], [-2.006, -3.993, 5.719], [-6.017, -7.97, 5.66], [-6.017, -4.018, 5.725], [-10.029, -12.092, 5.705], [-6.017, -12.095, 5.659], [-6.017, -10.035, 7.091], [-10.029, -10.052, 7.202], [-10.03, -6.019, 7.25], [-6.018, -6.018, 7.301], [-2.009, -1.993, 7.322], [-6.021, -2.038, 7.334], [-4.068, -10.045, 8.661], [-7.965, -10.045, 8.66], [-8.051, -6.044, 8.847], [-3.985, -6.045, 8.848], [-4.004, -1.993, 8.926], [-8.038, -1.99, 8.926], [-4.087, -8.124, 10.065], [-7.948, -8.124, 10.065], [-7.993, -11.916, 10.136], [-4.056, -11.914, 10.14], [-3.992, -4.058, 10.21], [-8.048, -4.055, 10.21], [-10.034, -11.251, 11.316], [-10.028, -8.844, 11.368], [-6.017, -8.092, 11.385], [-6.019, -3.789, 11.403], [-2.015, -0.11, 11.465], [-2.008, -4.476, 11.604], [-3.329, -8.033, 13.585], [-8.692, -8.037, 13.586], [-3.324, -3.183, 13.597], [-8.697, -3.184, 13.601], [-7.346, -10.448, 13.648], [-7.343, -5.69, 13.636], [-4.672, -10.447, 13.66], [-4.68, -5.688, 13.644], [-7.32, -0.888, 13.67], [-4.704, -0.888, 13.673], [-10.02, -10.553, 13.707], [-6.01, -3.283, 13.73], [-6.011, -8.064, 13.738], [-1.997, -5.672, 13.76], [-1.999, -0.809, 13.765], [-10.022, -8.11, 16.017], [-1.998, -3.279, 16.017], [-6.009, -10.495, 16.048], [-6.009, -5.675, 16.074], [-6.01, -0.869, 16.082], [-8.706, -10.503, 15.992], [-11.336, -10.501, 15.993], [-8.701, -5.679, 16.003], [-3.319, -5.68, 16.003], [-4.688, -3.284, 16.013], [-7.334, -3.284, 16.013], [-4.684, -8.086, 16.018], [-0.67, -0.864, 16.018], [-7.339, -8.087, 16.018], [-3.328, -0.866, 16.017], [-7.322, -10.499, 18.364], [-7.325, -0.875, 18.379], [-3.308, -3.281, 18.36], [-7.324, -5.688, 18.381], [-3.308, -8.094, 18.362], [-4.7, -10.498, 18.364], [-4.697, -0.874, 18.379], [-8.714, -3.28, 18.361], [-4.698, -5.688, 18.381], [-8.714, -8.094, 18.362], [-10.021, -10.498, 18.368], [-1.998, -0.874, 18.372], [-6.009, -3.28, 18.376], [-1.998, -5.689, 18.369], [-6.01, -8.094, 18.373], [-3.31, -0.876, 20.719], [-7.319, -3.285, 20.723], [-3.312, -5.689, 20.734], [-7.319, -8.094, 20.722], [-11.334, -10.502, 20.714], [-0.685, -0.876, 20.72], [-4.7, -3.285, 20.724], [-8.708, -5.689, 20.735], [-4.7, -8.094, 20.723], [-8.709, -10.501, 20.714], [-6.009, -0.878, 20.72], [-1.997, -3.283, 20.716], [-6.009, -5.689, 20.734], [-10.021, -8.092, 20.716], [-6.009, -10.498, 20.716]]}, "structure_relaxed_in_r2scan": {"lattice_angstrom": [[-8.024, 0.0, 0.0], [-4.012, -12.035, 0.0], [0.006, -1.677, 37.776]], "species": ["Ge", "Ge", "Ge", "Ge", "Ge", "Ge", "Ge", "Ge", "Ge", "Ge", "W", "W", "W", "W", "W", "W", "W", "W", "W", "W", "Ge", "Ge", "Ge", "Ge", "Ge", "Ge", "Ge", "Ge", "Ge", "Ge", "In", "In", "In", "In", "In", "In", "P", "P", "P", "P", "P", "P", "Al", "Al", "Al", "Al", "Al", "Al", "P", "P", "P", "P", "P", "P", "In", "In", "In", "In", "In", "In", "P", "P", "P", "P", "P", "P", "Al", "Al", "Al", "Al", "Al", "Al", "P", "P", "P", "P", "P", "P", "In", "In", "In", "In", "In", "In", "P", "P", "P", "P", "P", "P", "Al", "Al", "Al", "Al", "Al", "Al", "P", "P", "P", "P", "P", "P", "In", "In", "In", "In", "In", "In", "P", "P", "P", "P", "P", "P", "Al", "Al", "Al", "Al", "Al", "Al", "P", "Ge", "P", "P", "P", "P", "Ge", "Ge", "Ge", "Ge", "Ge", "Ge", "Ge", "Ge", "Ge", "Ge", "W", "W", "W", "W", "W", "W", "W", "W", "W", "W", "Ge", "Ge", "Ge", "Ge", "Ge", "Ge", "Ge", "Ge", "Ge", "Ge", "Ge", "Ge", "Ge", "Ge", "Ge", "Ge", "Ge", "Ge", "Ge", "Ge", "W", "W", "W", "W", "W", "Ge", "Ge", "Ge", "Ge", "Ge", "Ge", "Ge", "Ge", "Ge", "Ge", "W", "W", "W", "W", "W"], "cartesian_positions_angstrom": [[-3.34, -1.601, -14.713], [-3.34, -6.416, -14.712], [-0.667, -1.599, -14.713], [-8.69, -6.414, -14.714], [-7.35, -8.827, -14.69], [-11.362, -11.224, -14.687], [-4.68, -8.826, -14.687], [-8.692, -11.224, -14.69], [-7.341, -4.008, -14.633], [-4.688, -4.007, -14.632], [-6.015, -11.22, -14.768], [-10.027, -8.829, -14.774], [-2.003, -4.007, -14.745], [-6.015, -6.402, -14.742], [-6.015, -1.614, -14.741], [-2.003, -1.59, -12.53], [-10.027, -6.427, -12.531], [-6.017, -8.822, -12.479], [-10.025, -11.228, -12.48], [-6.015, -4.008, -12.358], [-4.67, -1.546, -12.316], [-4.67, -6.472, -12.312], [-7.36, -1.544, -12.313], [-7.36, -6.472, -12.318], [-4.71, -11.25, -12.27], [-8.723, -8.805, -12.283], [-7.32, -11.248, -12.281], [-3.307, -8.802, -12.272], [-8.729, -4.01, -12.244], [-3.3, -4.006, -12.244], [-6.016, -2.421, -9.908], [-6.016, -5.599, -9.907], [-6.018, -9.564, -9.857], [-10.029, -10.492, -9.856], [-10.029, -6.181, -9.854], [-2.003, -1.838, -9.853], [-8.023, -10.028, -8.308], [-4.012, -10.029, -8.308], [-4.035, -6.011, -8.304], [-7.999, -6.012, -8.304], [-4.034, -2.009, -8.304], [-7.998, -2.01, -8.303], [-4.01, -8.027, -7.0], [-8.021, -12.03, -7.0], [-8.025, -8.026, -6.999], [-4.012, -12.03, -7.0], [-4.001, -4.01, -6.989], [-8.033, -4.011, -6.989], [-10.029, -8.015, -5.695], [-2.005, -4.012, -5.684], [-6.017, -8.028, -5.694], [-6.017, -4.012, -5.692], [-10.029, -12.031, -5.694], [-6.017, -12.044, -5.695], [-10.03, -10.03, -4.14], [-2.006, -6.018, -4.14], [-6.018, -10.03, -4.14], [-6.018, -6.018, -4.14], [-6.018, -2.006, -4.14], [-2.006, -2.006, -4.14], [-8.024, -10.03, -2.588], [-8.024, -6.018, -2.588], [-4.012, -10.03, -2.588], [-4.012, -6.018, -2.588], [-4.012, -2.006, -2.588], [-8.024, -2.006, -2.588], [-8.024, -8.024, -1.294], [-8.024, -4.012, -1.294], [-4.012, -8.024, -1.294], [-4.012, -4.012, -1.294], [-8.024, -12.035, -1.294], [0.0, 0.0, -1.294], [-10.03, -8.024, 0.0], [-2.006, -4.012, 0.0], [-6.018, -8.024, 0.0], [-6.018, -4.012, 0.0], [-10.03, -12.035, 0.0], [-6.018, -12.035, 0.0], [-10.03, -10.03, 1.552], [-2.006, -6.018, 1.552], [-6.018, -10.03, 1.552], [-6.018, -6.018, 1.552], [-6.018, -2.006, 1.552], [-2.006, -2.006, 1.552], [-8.024, -10.03, 3.104], [-8.024, -6.018, 3.104], [-4.012, -10.03, 3.104], [-4.012, -6.018, 3.104], [-4.012, -2.006, 3.104], [-8.024, -2.006, 3.104], [-8.024, -8.024, 4.398], [-8.024, -4.012, 4.398], [-4.012, -8.024, 4.398], [-4.012, -4.012, 4.398], [-8.024, -12.035, 4.398], [0.0, 0.0, 4.398], [-10.029, -8.02, 5.686], [-2.005, -3.987, 5.727], [-6.018, -7.967, 5.68], [-6.018, -4.009, 5.74], [-10.03, -12.087, 5.713], [-6.018, -12.094, 5.677], [-6.021, -10.033, 7.102], [-10.031, -10.048, 7.2], [-10.025, -6.02, 7.241], [-6.016, -6.008, 7.315], [-2.008, -1.997, 7.336], [-6.021, -2.025, 7.349], [-4.064, -10.036, 8.669], [-7.976, -10.041, 8.672], [-8.06, -6.037, 8.858], [-3.967, -6.035, 8.853], [-4.005, -1.997, 8.947], [-8.037, -1.992, 8.948], [-4.085, -8.109, 10.054], [-7.945, -8.114, 10.058], [-8.013, -11.916, 10.132], [-4.046, -11.907, 10.134], [-3.985, -4.061, 10.216], [-8.044, -4.056, 10.214], [-10.04, -11.241, 11.291], [-10.027, -8.848, 11.357], [-6.013, -8.068, 11.374], [-6.015, -3.887, 11.424], [-2.02, -0.034, 11.457], [-2.0, -4.454, 11.63], [-3.326, -8.009, 13.536], [-8.693, -8.009, 13.549], [-3.33, -3.166, 13.563], [-8.687, -3.172, 13.57], [-7.358, -10.423, 13.628], [-7.354, -5.688, 13.656], [-4.654, -10.43, 13.652], [-4.663, -5.686, 13.653], [-7.306, -0.874, 13.638], [-4.715, -0.87, 13.645], [-10.02, -10.549, 13.685], [-6.01, -3.247, 13.709], [-6.009, -8.063, 13.748], [-1.994, -5.684, 13.747], [-1.997, -0.822, 13.706], [-10.021, -8.105, 16.023], [-1.998, -3.306, 15.967], [-6.009, -10.525, 15.999], [-6.011, -5.669, 16.027], [-6.009, -0.871, 16.058], [-8.699, -10.495, 15.976], [-11.339, -10.496, 15.979], [-8.69, -5.698, 15.995], [-3.329, -5.699, 15.992], [-4.679, -3.275, 15.986], [-7.337, -3.276, 15.99], [-4.675, -8.089, 15.996], [-0.663, -0.876, 15.985], [-7.342, -8.091, 15.997], [-3.33, -0.874, 15.982], [-7.317, -10.499, 18.353], [-7.319, -0.872, 18.362], [-3.305, -3.274, 18.348], [-7.318, -5.682, 18.37], [-3.306, -8.093, 18.353], [-4.701, -10.5, 18.352], [-4.699, -0.869, 18.361], [-8.714, -3.274, 18.35], [-4.699, -5.68, 18.368], [-8.713, -8.093, 18.353], [-10.02, -10.489, 18.363], [-1.997, -0.882, 18.356], [-6.009, -3.279, 18.354], [-1.998, -5.673, 18.352], [-6.009, -8.088, 18.344], [-3.308, -0.869, 20.714], [-7.318, -3.28, 20.711], [-3.31, -5.683, 20.729], [-7.318, -8.092, 20.713], [-11.331, -10.502, 20.708], [-0.686, -0.868, 20.714], [-4.7, -3.278, 20.711], [-8.708, -5.682, 20.729], [-4.7, -8.091, 20.714], [-8.71, -10.5, 20.709], [-6.009, -0.879, 20.684], [-1.998, -3.278, 20.681], [-6.009, -5.687, 20.692], [-10.021, -8.084, 20.681], [-6.009, -10.491, 20.675]]}}], "notes_on_the_results": {"notes": ["along (001) this ordered alloy is a stack of pure planes, and the search tried only three of each face's four endings, so which parent compound's layer meets the contact, and a surplus of up to a plane, may come from that limit or from only a slight preference"]}, "run_times": ["structure search with the learned potential PET-MAD, 4 runs (151 to 186 atoms): 570 to 956 s each on 16 vCPUs (AMD EPYC, Intel Xeon).", "r²SCAN relaxation in our DFT code, 2 runs (186 atoms): 385 to 405 s each on 16 vCPUs (AMD EPYC).", "r²SCAN single point in our DFT code (186 atoms): 1,174 s on 16 vCPUs (AMD EPYC).", "r²SCAN single point in our DFT code (186 atoms): 246 s on 16 vCPUs (AMD EPYC)."]}